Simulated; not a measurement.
{"formula": "La3Y2TaN6", "space_group": "C2/m", "property": "electric field gradients and quadrupole couplings", "method": {"name": "r²SCAN", "program": "dft", "known_error": "In our tests on 74 crystals, 83 quadrupole couplings of various elements lay typically 10% from the measured ones, and within 25% four times in five, though small ones can be far off."}, "notes": ["The gradients are for atoms at rest. Vzz is the tensor's principal value of largest size. A coupling is the size of eQVzz/h, for the isotope's tabulated quadrupole moment Q (Stone, IAEA, INDC(NDS)-0833, 2021). A site's number counts its element's sites in the structure's order.", "Spin–orbit coupling is left out, which can move the gradients at and beside Ta. In our tests it moved some heavy elements' by next to nothing, and Bi's in Bi₂Se₃ by over half."], "caution": "Some of these results are doubtful; see the notes after them.", "structure": {"cell": {"a": 6.005, "b": 10.398, "c": 6.184, "beta": 108.72}, "sites": [["La", "2a", 0, 0, 0], ["La", "4g", 0, 0.3326, 0], ["Y", "4h", 0, 0.1668, 0.5], ["Ta", "2d", 0, 0.5, 0.5], ["N", "4i", 0.2689, 0, 0.7171], ["N", "8j", 0.2213, 0.3491, 0.7102]], "relaxed_in": "r²SCAN", "starting_structure": "a calculated one from the Alexandria database"}, "values": {"sites": {"La1": {"Vzz_1e21_V_per_m2": -21.8, "asymmetry": 0.3, "isotope": "139La", "quadrupole_coupling_size_MHz": 109, "highest_NQR_line_MHz": 23.1}, "La2": {"Vzz_1e21_V_per_m2": -17.7, "asymmetry": 0.05, "isotope": "139La", "quadrupole_coupling_size_MHz": 88.2, "highest_NQR_line_MHz": 18.9}, "Y": {"Vzz_1e21_V_per_m2": 4.01, "asymmetry": 0.22}, "Ta": {"Vzz_1e21_V_per_m2": 6.81, "asymmetry": 0.5, "isotope": "181Ta", "quadrupole_coupling_size_MHz": 522, "highest_NQR_line_MHz": 109}, "N1": {"Vzz_1e21_V_per_m2": 0.92, "asymmetry": 0.0, "Vzz_axis": "towards a neighbouring Ta", "isotope": "14N", "quadrupole_coupling_size_MHz": 0.452, "highest_NQR_line_MHz": 0.34}, "N2": {"Vzz_1e21_V_per_m2": 0.8, "asymmetry": 0.19, "Vzz_axis": "towards a neighbouring Ta", "isotope": "14N", "quadrupole_coupling_size_MHz": 0.397, "highest_NQR_line_MHz": 0.316}}}, "ground_state": {"method": "r²SCAN", "program": "dft", "energy_above_hull_meV_per_atom": 48, "magnetic_order": "none"}, "notes_on_the_results": {"notes": ["By Löwdin's projections, N1's p orbital along the axis of Vzz holds 1.39 electrons, and the two across it 1.40 each on average; N2's p orbital along the axis of Vzz holds 1.39 electrons, and the two across it 1.40 each on average. These counts move charge from anions to cations, so they compare only between sites with like neighbours, and to about 0.03 electron. In our tests an imbalance of under 0.2 electron followed the gradient poorly.", "At La1, La2, Y and Ta, a coarser mesh of k-points may change the gradient by up to a quarter, or by 0.04 × 10²¹ V/m² where it is small."]}, "run_times": {"this_property": ["r²SCAN single point with electric field gradients, 2 runs (12 atoms): 11 s (8×8×8 k-mesh) and 19 s (972 k-points) on 16 vCPUs (AMD EPYC).", "r²SCAN single point (12 atoms, 8×8×8 k-mesh): 17 s on 16 vCPUs (AMD EPYC).", "Together these used 13 vCPU-minutes."]}}